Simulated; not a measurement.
{"formula": "Fe7(PO4)6", "space_group": "P-1", "property": "orbital make-up of the electronic states", "method": {"name": "r²SCAN+U (U = 2.5 eV on Fe), with Löwdin's projections of the states", "program": "our DFT code", "known_error": "In our tests on eleven compounds of Cr to Ni, VASP's U, which acts on other orbitals than our DFT code's, gave the d states 1 to 9 points more of the valence edge, in one made the lowest empty state another band's, and moved the d states' centre up by up to 0.4 eV and the anion's p down by up to 0.6 in the five where those were compared, while another choice of orbitals often changes a share by 10 to 60% of itself."}, "notes": ["Our DFT code projects the states on free atoms' orbitals, made orthogonal by Löwdin's method, and our own script averages over energy, so counts and shares are approximate.", "A shell's centre is the mean energy of the middle 80% of its filled states, over all its element's atoms, and its marks are the means around their 10% and 90% points. Its count includes its share of the bonds, so a formally empty shell has one too.", "What a shell has below the lowest energy that is counted, as in the 2s bands of N, O and F, is left out, so its count can be short.", "Energies are from the valence-band top, and states are counted down to −12 eV. A shell may have gaps between its marks, so its centre is a mean and needn't be a level. Weight in a distant band can pull a mark far out, and the centre too.", "The U lowers the filled states of the shell that it acts on and raises the empty ones, so these figures depend on its size.", "The shares of the highest filled and the lowest empty state are means over any states that are degenerate with them. Those within 0.3 eV can differ, since a flatter band nearby can outweigh that state.", "The rest of the states lies in shells that aren't named, such as most elements' outer s, or in no orbital, as between the atoms. Most metals' empty p shells aren't projected on, so their neighbours' counts and shares take in part of that weight.", "The remaining notes are on the crystal's structure and ground state.", "In our tests on oxides, the gap in r²SCAN with a U missed measured ones by 0.5 eV on average, and was about as often too wide as too narrow.", "r²SCAN+U can choose the wrong magnetic order, or give one to a crystal that really has none."], "caution": "The crystal's structure or ground state is in some doubt; see the notes after the results.", "values": {"filled_shells": {"Fe 3d": {"electrons_per_atom": 5.8, "centre_eV": -5.47, "lower_mark_eV": -8.7, "upper_mark_eV": -1.3}, "P 3p": {"electrons_per_atom": 1.0, "centre_eV": -6.74, "lower_mark_eV": -8.5, "upper_mark_eV": -3.7}, "O 2p": {"electrons_per_atom": 5.1, "centre_eV": -4.55, "lower_mark_eV": -8.4, "upper_mark_eV": -2.0}}, "shares_within_0.3_eV_of_the_valence_band_top_percent": {"Fe 3d": 92, "O 2p": 7, "the rest": 1}, "shares_within_0.3_eV_of_the_conduction_band_bottom_percent": {"Fe 3d": 90, "O 2p": 8, "P 3p": 1, "the rest": 1}, "shares_of_the_highest_filled_state_percent": {"Fe 3d": 93, "O 2p": 6, "the rest": 1}, "shares_of_the_lowest_empty_state_percent": {"Fe 3d": 89, "O 2p": 8, "P 3p": 1, "the rest": 2}}, "structure": {"cell": {"a": 6.39, "b": 7.972, "c": 9.355, "alpha": 105.17, "beta": 108.33, "gamma": 101.52}, "sites": [["Fe", "1a", 0, 0, 0], ["Fe", "2i", 0.0446, 0.7228, 0.5294], ["Fe", "2i", 0.2817, 0.8108, 0.289], ["Fe", "2i", 0.3834, 0.4527, 0.1142], ["P", "2i", 0.0931, 0.5949, 0.8335], ["P", "2i", 0.2289, 0.1515, 0.7679], ["P", "2i", 0.3992, 0.2314, 0.3699], ["O", "2i", 0.0203, 0.1901, 0.6572], ["O", "2i", 0.0661, 0.5508, 0.6552], ["O", "2i", 0.1152, 0.7892, 0.9177], ["O", "2i", 0.1219, 0.5331, 0.1618], ["O", "2i", 0.2107, 0.9523, 0.7048], ["O", "2i", 0.2256, 0.2018, 0.9394], ["O", "2i", 0.2505, 0.2803, 0.4628], ["O", "2i", 0.2766, 0.0383, 0.2406], ["O", "2i", 0.3092, 0.5412, 0.9163], ["O", "2i", 0.3668, 0.7617, 0.5073], ["O", "2i", 0.4479, 0.365, 0.2852], ["O", "2i", 0.4559, 0.2699, 0.773]], "relaxed_in": "r²SCAN+U (U = 2.5 eV on Fe)", "starting_structure": "a calculated one from the Materials Project"}, "ground_state": {"method": "r²SCAN+U", "program": "our DFT code", "energy_above_hull_meV_per_atom": 0, "magnetic_order": "antiferromagnetic"}, "notes_on_the_results": {"notes": ["The remaining notes are on the crystal's structure and ground state.", "The electrons with a U may settle in several states, and this is the lowest that a search found in this cell."]}, "run_times": {"this_property": ["Our DFT code, r²SCAN+U single point with density of states (74 atoms, 48 k-points, 245-point k-mesh for the density of states, spin-polarised): 23 min on 16 vCPUs (AMD EPYC)."]}}